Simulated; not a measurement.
{"formula": "TiTa6Ru5", "space_group": "Cmmm", "property": "Bader charges", "method": {"name": "r²SCAN, with Bader's analysis of the density", "program": "our DFT code", "known_error": "In our tests on over 100 crystals, our DFT code's and VASP's mean charges of an element differed by 0.01 e in the median, and by about 0.3 e at most, in perchlorates, where our DFT code's match a calculation with all the electrons."}, "notes": ["Sites are numbered by element in the order of the structure's list, and are given only where an element's atoms differ by 0.05 e or more.", "A Bader charge is not an oxidation state: in a salt it's usually smaller, and in an alloy it also counts how the atoms share the space.", "Our own script averages the atoms' charges, and gives any maximum of the density on a bond between two like atoms of a non-metal or metalloid to those atoms.", "Electrons between the atoms, as in an electride, count as an atom's unless the density has a maximum there.", "The values leave out spin–orbit coupling."], "structure": {"cell": {"a": 4.451, "b": 13.415, "c": 6.34}, "sites": [["Ti", "2a", 0, 0, 0], ["Ta", "4l", 0, 0.5, 0.2487], ["Ta", "8n", 0, 0.1647, 0.2477], ["Ru", "2d", 0, 0, 0.5], ["Ru", "4i", 0, 0.3306, 0], ["Ru", "4j", 0, 0.332, 0.5]], "relaxed_in": "r²SCAN", "starting_structure": "a calculated one from the Alexandria database"}, "values": {"mean_charges_e": {"Ti": 0.84, "Ta": 0.93, "Ru": -1.28}, "charges_of_unlike_sites_e": {"Ta1": 0.79, "Ta2": 1.0, "Ru1": -1.34, "Ru2": -1.37, "Ru3": -1.17}, "mean_basin_volumes_Å3": {"Ti": 10.4, "Ta": 14.4, "Ru": 18.4}}, "ground_state": {"method": "r²SCAN", "program": "our DFT code", "energy_above_hull_meV_per_atom": 99, "magnetic_order": "none"}, "run_times": {"this_property": ["Our DFT code, r²SCAN single point with Bader charges (12 atoms, 480 k-points): 12 s on 16 vCPUs (AMD EPYC)."]}}